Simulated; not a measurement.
{"formula": "Ca3Ir4Ge4", "space_group": "I-43m", "property": "electron–phonon coupling and superconductivity", "method": {"name": "Harmonic phonons and their coupling to the electrons by linear response in PBEsol, with spin–orbit coupling, and then the isotropic Eliashberg equations, with an assumed μ* of 0.13, the conventional value (arXiv:cond-mat/9604124), which we take at the phonons' root mean square energy", "program": "dft", "known_error": "In our tests on 11 heavy superconductors it gave 0.4 to 3.4 times the measured transition temperatures, and typically 0.8 times."}, "notes": ["The mesh of phonons stands for a supercell 13 Å wide. The electrons' smearing of 0.4 eV, with which the phonons were calculated, can hide a weak charge-density wave. For the sums over the Fermi surface, the phonons and their coupling were interpolated onto a much denser mesh.", "Our own script gets the gap at 0 K, which is Δ and not 2Δ, from the isotropic transition by Mitrović's fit, the coherence length from that gap, and the penetration depth from λ and the plasma energy, as means over directions for a crystal without defects.", "It's in PBEsol since we don't run r²SCAN's linear response with spin–orbit coupling."], "caution": "Some of these results are doubtful; see the notes after them.", "values": {"electron_phonon_coupling_lambda": 0.68, "lambda_by_the_element_that_moves": {"Ca": 0.22, "Ir": 0.25, "Ge": 0.21}, "three_lowest_branches_share_of_lambda_percent": 22, "most_strongly_coupled_share_of_the_zone_that_gives_half_of_lambda_percent": 43, "superconducting_temperature_K": 3.1, "superconducting_temperature_at_other_mu_star_K": {"0.10": 4.3, "0.16": 2.1}, "superconducting_temperature_anisotropic_K": 3.6, "superconducting_temperature_by_mcmillans_formula_K": 3.6, "superconducting_temperature_by_allen_and_dynes_formula_K": 3.7, "superconducting_gap_meV": 0.48, "gap_spread_percent": 20, "london_penetration_depth_nm": 130, "coherence_length_nm": 51, "sommerfeld_coefficient_with_phonon_enhancement_mJ_per_K2_per_mol_of_formula_units": 32, "states_of_both_spins_at_fermi_level_per_eV_per_atom": 0.73, "plasma_energy_eV": 2.0, "root_mean_square_fermi_speed_1e6_m_per_s": 0.2, "coupling_weighted_logarithmic_mean_phonon_energy_meV": 12, "coupling_weighted_root_mean_square_phonon_energy_meV": 17, "lambda_times_mean_square_phonon_energy_meV2": 190, "phonon_energy_below_which_half_of_lambda_lies_meV": 14, "highest_phonon_energy_meV": 40}, "measured": ["The measured superconducting critical temperature is about 1.8 K, from the heat capacity, on a polycrystal (von Rohr et al., Physical Review B, 2014).", "The measured Sommerfeld coefficient is about 25 mJ/K² per mole of formula units, at low temperatures, from the heat capacity, on a polycrystal (von Rohr et al., Physical Review B, 2014).", "A measured coefficient includes the enhancement of the electrons' mass by phonons and by spin fluctuations.", "Measured: Sommerfeld coefficient 2.27 mJ/(K² mol of atoms) (roughly, at low temperatures, from the heat capacity, on a polycrystal)."], "structure": {"cell": {"a": 7.582}, "sites": [["Ca", "6b", 0, 0.5, 0.5], ["Ir", "8c", 0.1345, 0.1345, 0.1345], ["Ge", "8c", 0.3131, 0.3131, 0.3131]], "relaxed_in": "r²SCAN", "starting_structure": "a calculated one from the Materials Project"}, "ground_state": {"method": "r²SCAN", "program": "dft", "energy_above_hull_meV_per_atom": 0, "magnetic_order": "none"}, "notes_on_the_results": {"notes": ["The values aren't for the structure given, but for the one to which it relaxes again in PBEsol without spin–orbit coupling, where its volume is 1.0% smaller.", "The density of states is averaged over much less than 0.1 eV, and a mean over that range differs from it.", "The anisotropic transition temperature is from equations that let the gap vary over the Fermi surface, and follow the density of states away from the Fermi level. At a quarter of that temperature, the middle 90% of the states at the Fermi level have gaps of 0.51 to 0.63 meV, a spread of 20% of their mean.", "With an eighth of the points on the mesh for the Fermi surface, λ comes out within 1%, and the transition within 0.1 K. The full mesh's density of states is within 3% of the converged one. The phonons' own mesh wasn't refined.", "The Fermi level lies on a narrow peak, where the density of states is 57% above its mean over about 0.2 eV either way. The smeared phonons don't feel that peak, and scattering would wash it out, so λ may be too high."]}, "run_times": {"this_property": ["PBEsol single point, 2 runs (11 atoms): 7 s (4×4×4 k-mesh) and 14 s (8×8×8 k-mesh) on 4 vCPUs (AMD EPYC).", "PBEsol relaxation (11 atoms, 6×6×6 k-mesh, 5 steps): 13 s on 4 vCPUs (AMD EPYC).", "PBEsol+SOC DFPT electron–phonon coupling with its ground state, Boltzmann resistivity and Eliashberg equations (11 atoms, 6×6×6 k-mesh, 2×2×2 q-mesh, 14×14×14 fine k- and q-mesh): 14 min on 60 vCPUs (AMD EPYC).", "Together these used 14 vCPU-hours."]}}